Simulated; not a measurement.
{"material": "amorphous Hf₀.₈B₀.₂O₁.₁₆N₀.₅ on GaN", "family": "amorphous insulators on GaN and silicon carbide", "design": {"channel": "GaN", "host": "Hf", "guest": "B", "share": 0.2, "nitrogen": 0.3}, "what": "one cell of amorphous Hf₀.₈B₀.₂O₁.₁₆N₀.₅", "formula": "Hf32B8N20O46", "method": "Quenched from the melt with the learned potential PET-MAD, which also gave the vibrations, and relaxed with its cell in r²SCAN (our DFT code). The gap with vibrations is from one snapshot, so its difference from the gap at rest is noisy. A gap is at Γ. It passes over one filled level for every 20 anions, and up to as many empty ones that are spread over fewer than ten atoms. The optical permittivity is from r²SCAN in VASP.", "check_against_measurements": {"summary": "Barriers for holes were compared with 18 photoemission values from three groups, mostly of simple oxides on GaN. A change of insulator within one group's values was 0.63 eV off, against 1.03 eV for predicting no change, but among the metal oxides alone it was hardly better than predicting no change. Barriers for electrons failed the same check (1.6 eV off, no better than no change), and oxynitrides, the interface's own dipole and the other properties are unchecked.", "properties": {"barrier for holes": {"bar": "missed, with an error in a change of 0.63 eV, where 0.5 was allowed and predicting no change gives 1.03", "least_change_taken_as_resolved": "0.65 eV"}}, "failed": {"barrier for electrons": "an error in a change of 1.63 eV, against a bar of 0.50 and 1.60 for predicting no change"}}, "known_limit": "Against 12 measured cases on GaN and SiC, ten of this method's conduction edges were within about 0.8 eV, as often high as low. MgO's was about 3 eV too low, and that of an oxide of Al and Ti 1.5 eV too high. So a change in the barrier for electrons between insulators was no better than predicting none.", "caveats": ["By our own rule, a cell is partly crystallised if its cations' strongest Bragg peak is over half a perfect crystal's. Glassy ones have 0.15 to 0.4 of it, and some lie between.", "The hybrid's gaps of these glasses can miss those of real films by about 2 eV either way. Silica's is 9.9 eV against a measured 8.9 (Afanas'ev and Stesmans, 2000), and MgO's barriers on GaN are 2.3 eV for holes and 0.1 for electrons, against a measured 1.2 and 2.8 (Supardan and colleagues, 2019)."], "quench_ps": 13.8, "partly_crystallised": false, "density_g_cm3": 8.158, "optical_permittivity_zz": 4.492, "gap_ev": {"r2scan": 3.466, "hse06": 4.331, "dielectric_dependent_pbe0": 4.853, "dielectric_dependent_pbe0_with_vibrations": 4.545}, "cations": {"B": {"anions_around": 2.875, "median_bond_angstrom": 1.415}, "Hf": {"anions_around": 5.875, "median_bond_angstrom": 2.11}}, "largest_force_left_ev_angstrom": 0.055, "structure_from_learned_potential": {"lattice_angstrom": [[11.157, 0.0, 0.0], [0.0, 11.157, 0.0], [0.0, 0.0, 11.157]], "sites_fractional": [["B", 0.4648, 0.9677, 0.4442], ["O", 0.3626, 0.9745, 0.7433], ["O", 0.8569, 0.8536, 0.7544], ["Hf", 0.4223, 0.3785, 0.7974], ["Hf", 0.3136, 0.4496, 0.1147], ["O", 0.5355, 0.1313, 0.9597], ["N", 0.8622, 0.1503, 0.2484], ["Hf", 0.6201, 0.3718, 0.5309], ["O", 0.7366, 0.4676, 0.2277], ["O", 0.9086, 0.8376, 0.4291], ["O", 0.2199, 0.1353, 0.3128], ["O", 0.7512, 0.0605, 0.7875], ["O", 0.3421, 0.7966, 0.8656], ["N", 0.4851, 0.75, 0.1233], ["Hf", 0.6832, 0.1255, 0.2694], ["B", 0.5424, 0.6064, 0.7215], ["Hf", 0.9983, 0.749, 0.791], ["O", 0.4959, 0.457, 0.136], ["B", 0.1523, 0.4708, 0.7987], ["Hf", 0.3514, 0.4916, 0.395], ["N", 0.709, 0.2316, 0.0937], ["B", 0.1745, 0.4035, 0.594], ["Hf", 0.6782, 0.8824, 0.7611], ["Hf", 0.5416, 0.2838, 0.057], ["O", 0.3301, 0.2046, 0.7722], ["O", 0.9625, 0.5922, 0.164], ["O", 0.5889, 0.3805, 0.8928], ["Hf", 0.0055, 0.5239, 0.9928], ["N", 0.9055, 0.0511, 0.5905], ["O", 0.6031, 0.7091, 0.768], ["N", 0.0366, 0.6309, 0.3844], ["O", 0.5004, 0.6138, 0.3406], ["Hf", 0.9253, 0.0371, 0.3908], ["Hf", 0.2092, 0.887, 0.9732], ["N", 0.775, 0.4988, 0.5022], ["Hf", 0.4885, 0.9878, 0.085], ["O", 0.7171, 0.7136, 0.5564], ["N", 0.7334, 0.0026, 0.4086], ["N", 0.2185, 0.8047, 0.351], ["Hf", 0.8486, 0.3324, 0.1668], ["B", 0.699, 0.5894, 0.5624], ["O", 0.3462, 0.012, 0.9708], ["B", 0.0354, 0.2778, 0.8427], ["Hf", 0.7352, 0.8185, 0.415], ["Hf", 0.6087, 0.596, 0.1898], ["Hf", 0.7176, 0.0737, 0.9773], ["O", 0.662, 0.9923, 0.1397], ["Hf", 0.2675, 0.171, 0.9334], ["N", 0.4894, 0.162, 0.2001], ["N", 0.5924, 0.5419, 0.623], ["Hf", 0.9485, 0.0402, 0.7975], ["Hf", 0.7346, 0.105, 0.5764], ["Hf", 0.3955, 0.7607, 0.2867], ["O", 0.0875, 0.9732, 0.487], ["Hf", 0.7367, 0.4891, 0.9048], ["O", 0.1467, 0.5954, 0.8259], ["N", 0.2412, 0.4369, 0.7041], ["O", 0.2248, 0.367, 0.4859], ["O", 0.1112, 0.7304, 0.6439], ["O", 0.3716, 0.9381, 0.2165], ["N", 0.4176, 0.0727, 0.4737], ["O", 0.9164, 0.6517, 0.9149], ["N", 0.8945, 0.0516, 0.9776], ["N", 0.076, 0.3971, 0.8638], ["N", 0.8611, 0.414, 0.0036], ["O", 0.1659, 0.0415, 0.0799], ["N", 0.0718, 0.891, 0.8648], ["O", 0.7393, 0.6954, 0.2862], ["O", 0.6493, 0.6147, 0.004], ["Hf", 0.9933, 0.1004, 0.1146], ["N", 0.4387, 0.5698, 0.7923], ["O", 0.376, 0.7847, 0.6557], ["Hf", 0.0825, 0.78, 0.4737], ["Hf", 0.8868, 0.391, 0.6414], ["O", 0.018, 0.1893, 0.4348], ["O", 0.2977, 0.5998, 0.5199], ["O", 0.9433, 0.2488, 0.7675], ["O", 0.1699, 0.5466, 0.0752], ["O", 0.6618, 0.2209, 0.4312], ["O", 0.9463, 0.3956, 0.3213], ["O", 0.8251, 0.5045, 0.7528], ["O", 0.0146, 0.9686, 0.2441], ["O", 0.5912, 0.0013, 0.6432], ["O", 0.5075, 0.2834, 0.6583], ["Hf", 0.1013, 0.2966, 0.3317], ["Hf", 0.195, 0.9631, 0.2585], ["O", 0.5076, 0.8653, 0.4114], ["N", 0.35, 0.3296, 0.9753], ["O", 0.0986, 0.0567, 0.6868], ["N", 0.6017, 0.8956, 0.9251], ["Hf", 0.1235, 0.6611, 0.2241], ["O", 0.0534, 0.4203, 0.5932], ["Hf", 0.2815, 0.6336, 0.6914], ["Hf", 0.5179, 0.7315, 0.9424], ["Hf", 0.4373, 0.1072, 0.6576], ["B", 0.3623, 0.8552, 0.7514], ["N", 0.2805, 0.3606, 0.2647], ["O", 0.2982, 0.6002, 0.2506], ["O", 0.1629, 0.8051, 0.1207], ["O", 0.0421, 0.2741, 0.1507], ["B", 0.0386, 0.0336, 0.5867], ["O", 0.0887, 0.1793, 0.8995], ["O", 0.746, 0.2793, 0.6313], ["Hf", 0.3834, 0.2136, 0.3331], ["Hf", 0.8762, 0.5588, 0.3362], ["O", 0.4725, 0.3603, 0.4197]]}, "structure_after_r2scan": {"lattice_angstrom": [[11.246, 0.031, 0.027], [0.031, 11.091, 0.064], [0.027, 0.064, 11.121]], "sites_fractional": [["B", 0.4647, 0.9675, 0.4462], ["O", 0.3502, 0.977, 0.7433], ["O", 0.8591, 0.8513, 0.754], ["Hf", 0.4279, 0.3777, 0.7992], ["Hf", 0.3158, 0.4517, 0.1145], ["O", 0.5387, 0.1315, 0.9597], ["N", 0.8591, 0.146, 0.2452], ["Hf", 0.6212, 0.371, 0.5288], ["O", 0.7351, 0.4665, 0.2315], ["O", 0.9067, 0.83, 0.4252], ["O", 0.2222, 0.1386, 0.3141], ["O", 0.7528, 0.0575, 0.7853], ["O", 0.3401, 0.7972, 0.8661], ["N", 0.4821, 0.7566, 0.1206], ["Hf", 0.6811, 0.1213, 0.2708], ["B", 0.5425, 0.605, 0.7226], ["Hf", 0.0002, 0.7499, 0.7931], ["O", 0.4968, 0.458, 0.1364], ["B", 0.1514, 0.4714, 0.7986], ["Hf", 0.3514, 0.4932, 0.3946], ["N", 0.7083, 0.2325, 0.0933], ["B", 0.1733, 0.405, 0.5938], ["Hf", 0.6799, 0.878, 0.7615], ["Hf", 0.5406, 0.2815, 0.0604], ["O", 0.3328, 0.2069, 0.7747], ["O", 0.9622, 0.5949, 0.1643], ["O", 0.5907, 0.3814, 0.8921], ["Hf", 0.0046, 0.5222, 0.9937], ["N", 0.9048, 0.0517, 0.5878], ["O", 0.6067, 0.7049, 0.7702], ["N", 0.0423, 0.6241, 0.3841], ["O", 0.5005, 0.615, 0.3398], ["Hf", 0.9235, 0.0337, 0.3875], ["Hf", 0.21, 0.8919, 0.971], ["N", 0.7748, 0.5006, 0.5037], ["Hf", 0.4904, 0.9798, 0.0831], ["O", 0.7162, 0.7147, 0.5602], ["N", 0.733, 0.0005, 0.4115], ["N", 0.2154, 0.8036, 0.3473], ["Hf", 0.8467, 0.3322, 0.1682], ["B", 0.6986, 0.5889, 0.5654], ["O", 0.3491, 0.0161, 0.9727], ["B", 0.035, 0.2781, 0.8409], ["Hf", 0.7335, 0.816, 0.4151], ["Hf", 0.6108, 0.5952, 0.1915], ["Hf", 0.7177, 0.0738, 0.9779], ["O", 0.6617, 0.9888, 0.1399], ["Hf", 0.2664, 0.1743, 0.9354], ["N", 0.4919, 0.1616, 0.2036], ["N", 0.5924, 0.5401, 0.6247], ["Hf", 0.9488, 0.0417, 0.7963], ["Hf", 0.7352, 0.1038, 0.5802], ["Hf", 0.3945, 0.7624, 0.2871], ["O", 0.0839, 0.9693, 0.4856], ["Hf", 0.7365, 0.4918, 0.9039], ["O", 0.1481, 0.5963, 0.8297], ["N", 0.2379, 0.4399, 0.7023], ["O", 0.2243, 0.3708, 0.4848], ["O", 0.1119, 0.7305, 0.6441], ["O", 0.3716, 0.941, 0.2192], ["N", 0.4171, 0.0728, 0.4768], ["O", 0.9154, 0.6498, 0.9143], ["N", 0.8939, 0.0539, 0.9763], ["N", 0.0747, 0.397, 0.8629], ["N", 0.8591, 0.4147, 0.0037], ["O", 0.167, 0.0459, 0.0784], ["N", 0.071, 0.8927, 0.8659], ["O", 0.7386, 0.6962, 0.2842], ["O", 0.6483, 0.6151, 0.0065], ["Hf", 0.9932, 0.1014, 0.1124], ["N", 0.438, 0.5704, 0.7933], ["O", 0.3785, 0.7867, 0.6562], ["Hf", 0.0826, 0.7768, 0.4724], ["Hf", 0.8859, 0.3923, 0.6393], ["O", 0.0181, 0.1855, 0.4272], ["O", 0.3015, 0.6042, 0.5193], ["O", 0.9422, 0.249, 0.768], ["O", 0.1671, 0.5421, 0.0782], ["O", 0.6607, 0.2189, 0.4317], ["O", 0.9422, 0.3943, 0.3244], ["O", 0.8267, 0.5052, 0.7522], ["O", 0.0178, 0.9688, 0.2414], ["O", 0.5889, 0.9989, 0.6477], ["O", 0.5105, 0.281, 0.6586], ["Hf", 0.1014, 0.3006, 0.333], ["Hf", 0.1967, 0.9677, 0.259], ["O", 0.5085, 0.866, 0.4104], ["N", 0.3528, 0.3305, 0.9759], ["O", 0.0966, 0.0605, 0.6827], ["N", 0.5998, 0.8932, 0.9229], ["Hf", 0.1253, 0.6612, 0.2214], ["O", 0.0523, 0.4156, 0.5915], ["Hf", 0.2814, 0.6354, 0.6917], ["Hf", 0.5156, 0.7285, 0.9413], ["Hf", 0.4376, 0.1056, 0.6603], ["B", 0.3585, 0.8568, 0.7512], ["N", 0.2823, 0.361, 0.2641], ["O", 0.3, 0.6015, 0.248], ["O", 0.17, 0.8047, 0.1165], ["O", 0.039, 0.2767, 0.1521], ["B", 0.0365, 0.0344, 0.5837], ["O", 0.0892, 0.1793, 0.898], ["O", 0.7478, 0.2793, 0.6296], ["Hf", 0.3852, 0.2135, 0.3356], ["Hf", 0.8796, 0.5616, 0.3349], ["O", 0.4714, 0.3611, 0.4216]]}, "run_times": ["r²SCAN and HSE06 on the channel's crystal in our DFT code (4 atoms): 11 s on 16 vCPUs (Intel Xeon).", "melt, quench and vibrations of the glass with PET-MAD, 6 runs (106 atoms): 1,782 to 2,114 s each on 4 vCPUs (AMD EPYC).", "r²SCAN relaxation of the glass in our DFT code, 6 runs (106 atoms): 197 to 1,132 s each on 16 vCPUs (AMD EPYC, Intel Xeon).", "levels of the glass in our DFT code, once with HSE06 and twice with dielectric-dependent PBE0, 6 runs (106 atoms): 502 to 942 s each on 16 vCPUs (AMD EPYC, Intel Xeon).", "melt and quench of the insulator on the channel with PET-MAD, 10 runs (295 atoms): 1,401 to 2,539 s each on 16 vCPUs (AMD EPYC).", "r²SCAN relaxation of the stack in our DFT code, 10 runs (385 atoms): 489 to 1,904 s each on 16 vCPUs (AMD EPYC, Intel Xeon)."]}